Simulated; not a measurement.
{"formula": "CaC4O4", "space_group": "I4_1/amd", "property": "refractive index and optical absorption", "method": {"name": "r²SCAN by independent particles, moved to HSE06's gap, without excitons, local fields, phonons or spin–orbit coupling", "program": "dft", "known_error": "In our tests on 54 crystals with direct gaps over 1.2 eV, it missed the refractive index measured below the gap by 3% on average, while Abbe numbers were about a quarter too high, and absorption near the edge was often only half the measured."}, "notes": ["Local fields, which are strong in a molecule or a molecular ion, would lower the index most along its bonds, and can halve the birefringence, though they hardly changed a carbonate's.", "Coordinates of k are in the reciprocal axes of the conventional cell.", "The remaining notes are on the crystal's structure and ground state.", "The gap in r²SCAN is typically 20 to 30% too narrow, by our tests."], "values": {"refractive_index_at_long_wavelengths": 1.72, "electronic_permittivity": 2.97, "refractive_index_at_589_nm": 1.76, "refractive_index_at_589_nm_by_polarisation": {"across c": 1.61, "along c": 2.03}, "birefringence_at_long_wavelengths": 0.377, "birefringence_at_589_nm": 0.422, "abbe_number": 27, "onset_of_direct_absorption_at_1_per_μm_eV": 5.5, "onset_above_band_gap_eV": 0.06, "onset_of_direct_absorption_at_10_per_μm_eV": 5.51, "direct_absorption_at_589_nm_per_μm": 0, "efficiency_of_an_ideal_solar_cell_0.5_μm_thick_by_direct_absorption_percent": 0.0}, "structure": {"origin_choice": 2, "cell": {"a": 6.9, "c": 10.211}, "sites": [["Ca", "4a", 0, 0.75, 0.125], ["C", "8e", 0, 0.25, 0.1749], ["C", "8e", 0, 0.25, 0.3159], ["O", "16h", 0, 0.0901, 0.1162]], "relaxed_in": "r²SCAN", "starting_structure": "a calculated one from the Materials Project"}, "ground_state": {"method": "r²SCAN", "program": "dft", "energy_above_hull_meV_per_atom": 352, "magnetic_order": "none"}, "notes_on_the_results": {"notes": ["Every transition is moved up by 1.15 eV, which makes the least direct gap 5.50 eV, as in HSE06. The band gap in HSE06 is 5.43 eV, and without phonons nothing is absorbed between the two.", "The transition across r²SCAN's least direct gap, at the zone-boundary point k = (0, 0, 1), is allowed: its Kane energy 2|p|²/m is 1.80 eV, as a mean over polarisations (0.00 across c and 5.4 along c). Several states lie at each end, and the Kane energy is summed over those at one end.", "Some polarisation reaches 1 per μm at 5.50 eV, and at 5.70 eV all of them do, a spread of 0.20 eV. By axis, it is first reached at 5.70 eV across c and 5.50 eV along c.", "Up to 12 eV, the mean ε₂, smoothed, has peaks of 6.0 at 5.9 eV, 6.8 at 6.4 eV, 3.0 at 7.1 eV and 2.8 at 10.1 eV.", "The onsets share the error of HSE06's gap. In our tests on crystals other than halides to which it gave 4 to 6 eV, HSE06 missed 14 measured band gaps by 0.4 eV on average, nearly always too narrow, and 28 edges of absorption by as much, either way."]}, "run_times": {"this_property": ["HSE06 single point with band energies (18 atoms, 3×3×3 k-mesh, bands at 5 k-points): 15 s on 16 vCPUs (AMD EPYC).", "r²SCAN single point with independent-particle optics, 2 runs (18 atoms, 75 k-points): 10 s (1 k-point for the optics, 41 empty bands) and 79 s (63 empty bands) on 4 vCPUs (AMD EPYC).", "Together these used 9.9 vCPU-minutes."]}}